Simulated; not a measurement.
{"formula": "MgFeRh4Al2", "space_group": "P4/mmm", "property": "optical response and colour of a metal", "method": {"name": "r²SCAN", "program": "dft", "known_error": "In our tests on 21 metals, its reflectance near 633 nm missed the measured one by 4 percentage points in the median, but by 19 to 28 in copper, TiN and AuAl₂, and in an earlier test by 38 in VN."}, "notes": ["The spectrum is that of independent particles, without local fields or spin–orbit coupling. The free electrons' damping isn't calculated, but taken as 0.1 eV. The transitions between bands are smeared by 0.1 eV, and their lifetimes, which would smooth peaks and dips, are left out.", "A reflectance is a flat surface's at normal incidence, and the colour is that of its mirror reflection in daylight. They and ε are means over polarisations. The film is free-standing and has that mean ε, and the sunlight is AM1.5G. The sphere is far smaller than the wavelength, and a value for a range is a mean over photon energy.", "These are the figures of the magnetic order that is given, and can change much with that order. The plasma energy and colour can be far off if the moments are false.", "The lowest plasmon is taken as the first energy at which ε₁ rises through zero with an ε₂ under 2, or under 5 if that zero is sharp. The strongest peak of energy loss can lie far higher. Over 8 eV ε₁ often grazes zero, so the plasmon can be many eV wide, and another zero could have counted. Its energy hasn't been tested against measurement.", "The remaining notes are on the crystal's structure and ground state.", "r²SCAN can give a metal moments that are too large, or that the real one lacks, and can choose the wrong order."], "structure": {"cell": {"a": 4.24, "c": 6.012}, "sites": [["Mg", "1a", 0, 0, 0], ["Fe", "1d", 0.5, 0.5, 0.5], ["Rh", "4i", 0, 0.5, 0.2563], ["Al", "1b", 0, 0, 0.5], ["Al", "1c", 0.5, 0.5, 0]], "relaxed_in": "r²SCAN", "starting_structure": "a calculated one from the Open Quantum Materials Database"}, "values": {"unscreened_plasma_energy_of_free_electrons_eV": 4.23, "least_unscreened_plasma_energy_over_polarisations_eV": 3.79, "polarisation_of_plasmon_and_onset": "across c", "lowest_plasmon_eV": 19.48, "interband_onset_eV": null, "reflectance_percent": {"450 nm": 54, "550 nm": 54, "633 nm": 54, "650 nm": 53}, "permittivity_at_633_nm": {"ε1": 4.9, "ε2": 24}, "interband_ε2": {"0.5 eV": 19, "0.75 eV": 25, "1 eV": 26, "1.25 eV": 27, "1.5 eV": 24, "2 eV": 24, "3 eV": 17, "5 eV": 5.1}, "colour_CIELAB": {"L*": 78, "a*": 1, "b*": 0, "C*": 1}, "sunlight_absorbed_by_an_opaque_piece_percent": 45, "daylight_through_a_10_nm_film_percent": 20, "width_of_hyperbolic_range_eV": 0.0, "absorption_of_a_small_sphere_in_water_um2_per_um3": {"400 to 700 nm": 13, "700 to 1350 nm": 4.9}, "mean_interband_ε2_from_800_to_2500_nm": 25}, "ground_state": {"method": "r²SCAN", "program": "dft", "energy_above_hull_meV_per_atom": 0, "magnetic_order": "ferromagnetic"}, "notes_on_the_results": {"notes": ["The free electrons' plasma energy is 4.23 eV (4.4 across c and 3.8 along c). The plasmon is given for light polarised across c, where the crystal conducts best. That polarisation's ε₁ first rises through zero at 0.86 eV, but with an ε₂ of 22 that is too damped to count as a plasmon. The lowest zero that is sharp, or has little loss, is the plasmon at 19.48 eV.", "Up to 8 eV, the mean ε₂ of the transitions between bands has local peaks of 27 at 1.2 eV and 6.3 at 5.8 eV. For light polarised across c, the ε₂ of the transitions between bands is already over 1 at 0.3 eV, the lowest energy that is looked at, so no onset is given. A clear window, in which it stays under 1 just above the plasmon, is looked for only where the plasmon lies under 5 eV.", "Between 0.5 and 5 eV, a small sphere of it in water absorbs with its most prominent peak at 4.84 eV, where its cross-section for each volume is 78 μm² per μm³ and ε is −1.2 + 5.0i for the polarisation that absorbs most. The sphere's plasmon needs ε₁ near −3.5 and a small ε₂.", "From 0.52 eV to 0.85 eV, ε₁ is negative for one polarisation and positive for another, and that is the widest of several such stretches. But to count as hyperbolic it has to be larger in size than ε₂ in both, and no such range is 0.05 eV wide. Within that stretch it comes nearest at 0.65 eV, where ε is −18 + 25i across c and 21 + 33i along c."]}, "run_times": {"this_property": ["r²SCAN single point with independent-particle optics (8 atoms, 810 k-points, 60 empty bands, k·p interpolation between the k-points, spin-polarised): 39 min on 4 vCPUs (AMD EPYC)."]}}